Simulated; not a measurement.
{"formula": "KSrZnF6", "space_group": "Imma", "property": "effective masses", "method": {"name": "r²SCAN without spin–orbit coupling or phonons, as the bare bands' conductivity masses, averaged over each edge's carriers at 300 K", "program": "The DFT code and BoltzTraP2 26.3.1"}, "notes": ["A carrier's mass is the harmonic mean over directions.", "The distance to the next band is the least at one k-point, among the states within 0.1 eV of the edge.", "The moments are held in their order, which a real crystal may have lost at 300 K. Another order, even of nearly the same energy, can halve or double a heavy mass.", "Values are capped at 50 mₑ. A heavier mass is only rough, and the interpolation's noise can make it far too light.", "Coordinates of k are in the reciprocal axes of the conventional cell.", "The remaining notes are on the crystal's structure and ground state.", "r²SCAN can choose the wrong magnetic order, or give one to a crystal that really has none."], "caution": "Some of these results are doubtful; see the notes after them.", "values": {"electron_mass_mₑ": 13, "electron_masses_by_direction_mₑ": {"along c": 5.4, "along b": 23, "along a": "over 50"}, "electron_density_of_states_mass_mₑ": 18, "effective_density_of_conduction_states_at_300_K_per_cm3": 1.9e+21, "conduction_bottom_at": "zone-boundary point k = (0.5, 0, 0.5)", "distance_to_the_next_conduction_band_of_its_spin_eV": "over 5", "hole_mass_mₑ": 3.3, "hole_masses_by_direction_mₑ": {"along a": 1.4, "along c": 9.5, "along b": 10}, "hole_density_of_states_mass_mₑ": 4.5, "effective_density_of_valence_states_at_300_K_per_cm3": 2.4e+20, "valence_top_at": "Γ", "distance_to_the_next_valence_band_of_its_spin_eV": 0.02}, "structure": {"cell": {"a": 7.638, "b": 7.721, "c": 9.646}, "sites": [["K", "4e", 0, 0.25, 0.5879], ["Sr", "4a", 0, 0, 0], ["Zn", "4c", 0.25, 0.25, 0.25], ["F", "4e", 0, 0.25, 0.1695], ["F", "4e", 0, 0.25, 0.8579], ["F", "16j", 0.2053, 0.0793, 0.383]], "relaxed_in": "r²SCAN", "starting_structure": "a calculated one from the Alexandria database"}, "ground_state": {"method": "r²SCAN", "program": "dft", "energy_above_hull_meV_per_atom": 40, "magnetic_order": "antiferromagnetic"}, "notes_on_the_results": {"notes": ["Electrons, whose edge lies at the zone-boundary point k = (0.5, 0, 0.5): 5.36 mₑ along c, 23.0 along b and 390 along a, with a harmonic mean of 12.9. Their density-of-states mass, with all bands and valleys, is 17.8 mₑ. At the edge's own wavevector, the next band of its spin lies 7.90 eV higher. Among the states within 0.1 eV of the edge, that vertical distance falls to about 6.38 eV.", "The gap of these bands, 0.62 eV, is well under HSE06's, 2.02, so their edges may be other states than the real ones, or have other shapes.", "The remaining notes are on the crystal's structure and ground state.", "Where a spin is spread over several atoms, as here, the gap in r²SCAN was typically about half of HSE06's in our tests."], "on_the_method": {"known_error": "We have no test on magnets or on bands as narrow as its electrons' and holes', whose masses depend strongly on the functional, and whose real carriers often hop as small polarons."}}, "run_times": {"this_property": ["r²SCAN single point with band energies, 5 runs (18 atoms, 5×5×5 k-mesh, spin-polarised): from 26 s (bands at 57 k-points) to 1.7 min (bands at 320 k-points) on 16 vCPUs (Intel Xeon), summing to 4.4 min.", "BoltzTraP2, band interpolation and Boltzmann transport (18 atoms, 14 bands, 572 irreducible k-points): 7 s on 4 vCPUs (AMD EPYC).", "Together these used 70 vCPU-minutes."]}}